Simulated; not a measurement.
{"formula": "K2LaUS4", "space_group": "P2/m", "property": "magnetic ordering temperature, exchange couplings and magnons", "method": {"name": "r²SCAN+rVV10 fit to collinear orders' energies, with a classical Monte Carlo", "program": "The DFT code and UppASD 6.0.2", "known_error": "Our tests had too few crystals with such spins to give its error."}, "notes": ["These values belong to the calculated collinear order, which may well not be the real one, and another order would have others.", "The couplings are from the energies of collinear orders, with the relaxed crystal held. 16 runs were made, in cells of up to 32 atoms. The k-meshes have 45 to 108 points.", "The Curie–Weiss temperature is much rougher than an ordering temperature, and can have the wrong sign where couplings compete.", "With the same couplings, quantum spins S would have mean-field and Curie–Weiss temperatures (S + 1)/S times as large as these classical ones.", "The remaining notes are on the crystal's structure and ground state.", "A partly filled 5f shell has several states in r²SCAN, and a calculation can end in one that is up to 0.1 eV per atom above the lowest, with another gap and another ranking of the magnetic orders.", "The ground state's moments on uranium are the spins alone, without the orbital moments that spin–orbit coupling brings. The real moments on uranium, and their order, may be quite different, or they may vanish.", "r²SCAN puts the filled 5f levels of uranium too high and the empty ones too low, so the real gap may be much wider than r²SCAN's.", "r²SCAN+rVV10 can choose the wrong magnetic order, or give one to a crystal that really has none."], "caution": "Some of these results are doubtful; see the notes after them.", "structure": {"cell": {"a": 7.292, "b": 4.208, "c": 7.665, "beta": 108.54}, "sites": [["K", "1a", 0, 0, 0], ["K", "1e", 0.5, 0.5, 0], ["La", "1f", 0, 0.5, 0.5], ["U", "1g", 0.5, 0, 0.5], ["S", "2m", 0.2435, 0, 0.7122], ["S", "2n", 0.2704, 0.5, 0.2913]], "relaxed_in": "r²SCAN+rVV10", "starting_structure": "a calculated one from the Alexandria database"}, "values": {"curie_temperature_K": null}, "ground_state": {"method": "r²SCAN+rVV10", "program": "dft", "energy_above_hull_meV_per_atom": 5, "magnetic_order": "ferromagnetic", "kind_of_order_is_decided_in_this_method": false}, "notes_on_the_results": {"notes": ["Those differ slightly, which adds to the error of any difference between the runs, and can by itself fail a check.", "The fit is too poor for any of the figures below to be given as a value. Such a misfit comes from couplings of more than two spins, from orbitals that are filled differently in different orders, or from longer couplings than could be fitted.", "They are fitted to E = −Σ J e·e over pairs of unit vectors, so a positive J favours parallel spins. There are 5 couplings, out to 8.4 Å, which take in those of longer bonds. Of the couplings, 3 are too small to tell from none, and taken as none. The fit misses the energies by 3.9 meV per spin, where those energies span 45 meV per spin. The spins are U 3.0 μB, by the orders' net moments. In this method it is a metal, whose couplings can reach much further than these cells show, so the fit is rougher than an insulator's. Spin–orbit coupling is left out, and the functional describes the f moments of U badly, so what follows may be far from the truth.", "The chief couplings in meV, each with the first atom's number of such neighbours: U–U +11.3 (2 at 4.21 Å), +4.8 (4 at 8.42 Å).", "All of one atom's couplings add up to: U +42.0 meV.", "In the model this order is stable against every small turn, so no spiral, canting or other order lies lower.", "In a classical Monte Carlo (UppASD) it orders at 81 K, against 162 K in mean field. In one direction its order has next to no stiffness, since its layers or chains are hardly coupled or since couplings cancel, and a lone layer or chain of such spins never quite orders. So the Monte Carlo's figure is only an estimate: the temperature at which the order spreads across the finite sample that was simulated, or across one of its layers. Whether and where the real crystal orders would depend on its anisotropy and on quantum fluctuations, which are left out. The Curie–Weiss temperature is +162 K.", "Magnons, by UppASD's linear spin-wave theory without anisotropy: their band is 56 meV wide, and some spins twist almost freely, at least in one direction, so no stiffness is given for the long waves. The higher magnons would be broadened by the electrons' spin flips.", "The remaining notes are on the crystal's structure and ground state.", "The magnetic order is undecided, since the lowest states are too close to rank with confidence."]}, "run_times": {"this_property": ["r²SCAN+rVV10 single point, 8 runs (spin-polarised): from 57 s (16 atoms, 96 k-points) to 15 min (32 atoms, 48 k-points) on 16 vCPUs (Intel Xeon), summing to 35 min.", "r²SCAN+rVV10 single point, 8 runs (spin-polarised): from 17 s (16 atoms, 108 k-points) to 56 s (32 atoms, 48 k-points) on 16 vCPUs (Intel Xeon), summing to 3.9 min.", "UppASD, classical Heisenberg Monte Carlo temperature scan with the model's ground state and spin waves (1 spin and 3 couplings per cell, supercells of some thousands of spins): 15 s on 16 vCPUs (Intel Xeon).", "Together these used 10 vCPU-hours."]}}